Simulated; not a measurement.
{"formula": "BaAuAl", "space_group": "P4/nmm", "property": "relaxed structure and formation energy", "method": {"name": "r²SCAN", "program": "our DFT code", "known_error": "On alloys and other crystals with few anions or none in our tests, it missed measured formation enthalpies by 0.05 eV per atom and volumes by 1.5% on average. Its competing phases and elements may have used any of our builds. Put on one zero, their energies agreed within 0.13 meV per atom in nine of ten, but about one magnetic run in fifty ended in another state."}, "notes": ["A learned potential took the relaxation's first steps, and DFT finished it. No distortion of lower symmetry was looked for, except any that an order of spins or orbitals brings, so the crystal may be unstable against one.", "The values with spin–orbit coupling rest on a further run, with no atom moved. All the others leave it out. In our tests on six compounds, our DFT code and VASP differed by 0.01 eV per atom on average in the coupling's effect on the formation energy.", "The hull is built from a list of measured and predicted phases of these elements, in the same method. Most of those were relaxed by a learned potential and then loosely by DFT, which in a few left the potential's cell as it was.", "In our tests the cohesive energies of 22 transition metals missed by 0.4 eV per atom on average, and a compound carries its elements' errors in proportion.", "The states at the Fermi level are averaged over about 0.1 eV.", "The formation energy is relative to bcc Ba, fcc Au and fcc Al."], "values": {"formation_energy_eV_per_atom": -0.617, "energy_above_hull_meV_per_atom": 84, "cohesive_energy_eV_per_atom": 3.63, "band_gap_eV": 0.0, "states_at_fermi_level_per_eV_per_atom": 0.56, "unenhanced_sommerfeld_coefficient_mJ_per_K2_per_mol_of_atoms": 1.32, "density_g_per_cm3": 7.13, "volume_Å3_per_atom": 28.03, "magnetic_order": "none", "formation_energy_with_spin_orbit_eV_per_atom": -0.644, "band_gap_with_spin_orbit_eV": 0.0, "states_at_fermi_level_with_spin_orbit_per_eV_per_atom": 0.56, "dimensions_of_bonding": 3, "is_polar": false, "nearest_neighbours_Å": {"Au–Al": 2.63, "Ba–Au": 3.45}, "neighbours": {"Ba": "6 Au (4 at 3.45, 1 at 4.10 and 1 at 4.26 Å), 4 Al at 3.54 Å and 4 Ba at 4.29 Å", "Au": "4 Al at 2.63 Å, 6 Ba (4 at 3.45, 1 at 4.10 and 1 at 4.26 Å) and 4 Au at 4.19 Å", "Al": "4 Au at 2.63 Å, 4 Al at 3.17 Å and 4 Ba at 3.54 Å"}, "lowest_mixture_of_other_formulas": [{"formula": "Ba3Au3Al4", "space_group": "R3m", "share_of_atoms": 0.833, "formation_energy_eV_per_atom": -0.638, "structure_is_from": "our own calculations"}, {"formula": "BaAu", "space_group": "Pnma", "share_of_atoms": 0.167, "formation_energy_eV_per_atom": -0.789, "structure_is_from": "the Materials Project"}], "energy_above_that_mixture_meV_per_atom": 46}, "structure": {"origin_choice": 2, "cell": {"a": 4.487, "c": 8.354}, "sites": [["Ba", "2c", 0.25, 0.25, 0.3271], ["Au", "2c", 0.25, 0.25, 0.8366], ["Al", "2a", 0.75, 0.25, 0]], "relaxed_in": "r²SCAN", "before_relaxation": {"source": "a calculated one from the Alexandria database", "space_group": "P4/nmm", "origin_choice": 2, "cell": {"a": 4.546, "c": 8.353}, "sites": [["Ba", "2c", 0.25, 0.25, 0.3262], ["Au", "2c", 0.25, 0.25, 0.8372], ["Al", "2a", 0.75, 0.25, 0]]}}, "notes_on_the_results": {"notes": ["The crystal lies 84 meV per atom above another structure of this formula, one from OQMD in space group P2_13. That structure has a formation energy of −0.702 eV per atom and 28.6 Å³ per atom, and is listed with 12 atoms in its primitive cell. On its own mesh of k-points, that structure's gap is zero in r²SCAN.", "No lower state came from starting with parallel or opposed spins."]}, "run_times": {"relaxation_and_ground_state": ["The learned potential PET-MAD, first guess at the structure, which DFT may not use (6 atoms): 15 s on 4 vCPUs (Intel Xeon).", "Our DFT code, r²SCAN single point, 11 runs: from 5 s (6 atoms, 192 k-points, light settings) to 34 s (12 atoms, 128 k-points, spin-polarised, light settings) on 4 vCPUs (Intel Xeon), summing to 2.9 min.", "Our DFT code, r²SCAN single point (12 atoms, 96 k-points, spin-polarised, light settings): 22 s on 16 vCPUs (Intel Xeon).", "Our DFT code, r²SCAN relaxation (6 atoms, 216 k-points, 6 steps): 13 s on 4 vCPUs (Intel Xeon).", "Our DFT code, r²SCAN relaxation (6 atoms, 512 k-points, 7 steps): 11 s on 16 vCPUs (Intel Xeon).", "Our DFT code, r²SCAN single point with band energies (6 atoms, 294 k-points, bands at 144 k-points): 12 s on 4 vCPUs (Intel Xeon).", "Our DFT code, r²SCAN single point with density of states (6 atoms, 128 k-points, 1,024-point k-mesh for the density of states): 16 s on 4 vCPUs (Intel Xeon).", "Our DFT code, r²SCAN+SOC single point with density of states (6 atoms, 128 k-points, 1,024-point k-mesh for the density of states): 17 s on 16 vCPUs (AMD EPYC).", "Together these used 29 vCPU-minutes."]}}